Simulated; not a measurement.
{"formula": "BaAgNbS4", "space_group": "P2_1/m", "property": "Seebeck coefficient against doping and temperature", "of": {"carriers": "holes"}, "method": {"name": "Boltzmann equation at a constant relaxation time, on r²SCAN's bands with spin–orbit coupling and without rVV10", "program": "The DFT code and BoltzTraP2 26.3.1", "known_error": "In our only tests with gaps over 1 eV in r²SCAN, on three oxides and TiCoSb, whose gaps reach 2.2 eV, it fell short of all 14 measured coefficients, typically by a third. Our checks add no k-points between the lines that a note describes, so a value can occasionally be off by several times what they show, above all where many bands cross near an edge, as in a supercell."}, "notes": ["Each mass is that of one parabolic band with as many holes and the same conductivity or Seebeck coefficient.", "The values without an axis are for grains of all orientations side by side. In so low a symmetry the axes are the conductivity's principal ones, which are found anew at each doping and temperature.", "While one sign of carrier conducts, the coefficient depends on how the relaxation time changes with energy, and not on its length. The second set of values has scattering in proportion to the density of states, which in doped crystals missed measurements by more, nearly always falling short, and sometimes had the wrong sign.", "Doping only moves the Fermi level in the static crystal's bands, which is crude at 10²¹ per cm³. Phonon drag and polarons are left out, and whether the crystal can be so doped or so heated isn't calculated.", "The remaining notes are on the crystal's structure and ground state.", "r²SCAN+rVV10 puts Cu's and Ag's filled d levels too high, so such a compound's gap is typically 0.6 to 1.1 eV too narrow, and can close."], "caution": "Some of these results are doubtful; see the notes after them.", "structure": {"cell": {"a": 6.093, "b": 7.125, "c": 8.524, "beta": 104.82}, "sites": [["Ag", "2e", 0.2096, 0.25, 0.3714], ["Ba", "2e", 0.2546, 0.25, 0.9194], ["Nb", "2e", 0.6991, 0.25, 0.3147], ["S", "2e", 0.8575, 0.25, 0.0959], ["S", "2e", 0.9565, 0.25, 0.5602], ["S", "4f", 0.4621, -0.0022, 0.2716]], "relaxed_in": "r²SCAN+rVV10", "starting_structure": "a calculated one from the Alexandria database"}, "values": {"net_doping_per_cm3": [1e+18, 1e+19, 1e+20, 1e+21], "seebeck_coefficient_microvolt_per_K": {"300 K": [614, 417, 227, 87], "600 K": [721, 523, 327, 152], "900 K": [775, 577, 380, 191]}, "seebeck_coefficient_with_scattering_by_density_of_states_microvolt_per_K": {"300 K": [553, 356, 166, 25], "600 K": [645, 447, 252, 79], "900 K": [705, 507, 310, 127]}, "seebeck_coefficient_by_axis_microvolt_per_K": {"best conducting": {"300 K": [604, 407, 219, 82], "600 K": [712, 514, 319, 146], "900 K": [769, 570, 373, 185]}, "second": {"300 K": [637, 439, 246, 107], "600 K": [747, 549, 353, 176], "900 K": [795, 597, 399, 206]}, "third": {"300 K": [612, 414, 223, 65], "600 K": [698, 500, 303, 119], "900 K": [751, 552, 355, 167]}}, "conductivity_over_relaxation_time_1e18_per_ohm_m_s": {"300 K": [0.017, 0.17, 1.7, 14], "600 K": [0.013, 0.13, 1.3, 11], "900 K": [0.011, 0.11, 1.0, 9.3]}, "conductivity_over_relaxation_time_by_axis_1e18_per_ohm_m_s": {"best conducting": {"300 K": [0.028, 0.27, 2.6, 20], "600 K": [0.02, 0.2, 2.0, 16], "900 K": [0.015, 0.15, 1.5, 13]}, "second": {"300 K": [0.013, 0.13, 1.4, 13], "600 K": [0.013, 0.13, 1.3, 12], "900 K": [0.011, 0.11, 1.1, 11]}, "third": {"300 K": [0.01, 0.1, 0.99, 7.4], "600 K": [0.0073, 0.073, 0.71, 5.4], "900 K": [0.0051, 0.051, 0.5, 4.1]}}, "undoped_seebeck_coefficient_microvolt_per_K": {"900 K": 346}, "undoped_seebeck_coefficient_with_scattering_by_density_of_states_microvolt_per_K": {"900 K": 660}, "undoped_seebeck_coefficient_by_axis_microvolt_per_K": {"best conducting": {"900 K": 603}, "second": {"900 K": 394}, "third": {"900 K": -172}}, "undoped_conductivity_over_relaxation_time_1e18_per_ohm_m_s": {"900 K": 5.1e-05}, "undoped_conductivity_over_relaxation_time_by_axis_1e18_per_ohm_m_s": {"best conducting": {"900 K": 6.4e-05}, "second": {"900 K": 5.3e-05}, "third": {"900 K": 3.6e-05}}, "undoped_carriers_of_each_sign_per_cm3": {"900 K": 3100000000000000.0}, "fermi_level_below_the_valence_band_top_eV": {"300 K": [-0.12, -0.06, 0.01, 0.12], "600 K": [-0.31, -0.19, -0.06, 0.08], "900 K": [-0.52, -0.34, -0.16, 0.04]}, "conductivity_mass_in_electron_masses": {"300 K": [1.7, 1.7, 1.7, 2.1], "600 K": [2.1, 2.1, 2.1, 2.5], "900 K": [2.7, 2.7, 2.7, 3.0]}, "seebeck_mass_in_electron_masses": {"300 K": [2.5, 2.6, 2.6, 3.1], "600 K": [2.9, 2.9, 2.9, 3.1], "900 K": [3.0, 3.0, 3.0, 3.0]}, "highest_power_factor_over_relaxation_time_1e10_W_per_m_K2_s": {"300 K": 11, "600 K": 26, "900 K": 34}, "doping_at_that_power_factor_per_cm3": {"300 K": 4e+20, "600 K": 1e+21, "900 K": 1e+21}, "seebeck_coefficient_at_that_power_factor_microvolt_per_K": {"300 K": 127, "600 K": 155, "900 K": 191}, "gap_of_these_bands_eV": 1.99}, "ground_state": {"method": "r²SCAN+rVV10", "program": "dft", "energy_above_hull_meV_per_atom": 64, "magnetic_order": "none"}, "notes_on_the_results": {"notes": ["The bands have a gap of 1.99 eV, against a gap of 2.00 eV without spin–orbit coupling.", "Within 0.3 eV of their top, the valence bands have maxima at the zone-boundary point k = (0.5, 0, 0) (one valley), at the zone-boundary point k = (0.5, 0, 0) (one valley, 0.03 eV lower), at the zone-boundary point k = (0, 0.5, 0.5) (one valley, shared by 2 bands, 0.18 eV lower) and at a point near k = (0.48, 0, −0.35) (2 valleys, 0.19 eV lower). Here k is in the reciprocal axes of the conventional cell. Valleys with a barrier of under 15 meV between them count as one. Where two bands cross, the interpolation can make the crossing look like a valley.", "The sums count the calculated bands' states within 1.2 eV of the band edges, with BoltzTraP2's limit on the Fermi function's argument (fd._FD_XMAX) set to 60. For the second set, our script finds the mean squared velocity at each energy in bins of 0.005 meV, on up to eight randomly shifted k-meshes.", "BoltzTraP2 interpolated the bands from 632 k-points that symmetry leaves distinct, and misses further points near the edges by about 1 meV. The crystal's lattice planes lie up to 8.2 Å apart, so each k-point near a band edge was put on a line of 16 across the zone, at right angles to those planes. As a check, the sums were repeated with lines of half as many, and with a Fourier series that is smoother from one line to the next, each time with other random shifts. That changes the given tables of Seebeck coefficients and conductivities by 2% or less, with a coefficient's size taken as at least 86 μV/K and at most 500.", "The undoped values hang on the gap, and the coefficient above all on the assumption that electrons and holes have the same relaxation time. At 900 K they hold only for a perfect crystal, since a real one's defects can outnumber so few carriers. At 300 and 600 K so few carriers cross the gap that they aren't given.", "The highest power factor is sought among the dopings of 10¹⁷ to 10²¹ per cm³ that give the coefficient the carriers' own sign, and leave the Fermi level within 0.5 eV of the gap. At 900 K it is still rising at one of those limits."]}, "run_times": {"this_property": ["r²SCAN single point (14 atoms, 24 k-points): 12 s on 4 vCPUs (AMD EPYC).", "r²SCAN single point (14 atoms, 120 k-points): 15 s on 16 vCPUs (AMD EPYC).", "r²SCAN single point with band energies (14 atoms, 24 k-points, bands at 87 k-points): 15 s on 16 vCPUs (AMD EPYC).", "r²SCAN single point with band energies, 2 runs (14 atoms, 24 k-points): 22 s (bands at 36 k-points) and 23 s (bands at 38 k-points) on 4 vCPUs (AMD EPYC).", "r²SCAN+SOC single point with band energies, 3 runs (14 atoms, 24 k-points): from 6 s (bands at 10 k-points) to 56 s (bands at 255 k-points) on 16 vCPUs, summing to 85 s.", "r²SCAN+SOC single point with band energies, 2 runs (14 atoms, 24 k-points): 2.5 min (bands at 186 k-points) and 2.5 min (bands at 185 k-points) on 16 vCPUs (Intel Xeon).", "BoltzTraP2, band interpolation and Boltzmann transport, 3 runs (14 atoms, 16 bands): from 15 s to 25 s (both of those: 632 irreducible k-points) on 4 vCPUs (AMD EPYC), summing to 60 s.", "BoltzTraP2, band interpolation and search for valleys (14 atoms, 16 bands, 267 irreducible k-points): 2 s on 4 vCPUs (Intel Xeon).", "Together these used 2.0 vCPU-hours."]}}